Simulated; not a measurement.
{"material": "amorphous SiO₂/largely crystalline HfO₂ with an oxide layer of 50% Al and 50% Dy", "family": "dipole layers between amorphous silica and largely crystalline hafnia", "design": {"dopant": "Al", "codopant": "Dy", "share": 50}, "added_cations_1e14_per_cm2": {"Al": 3.63, "Dy": 3.63}, "method": "Learned potentials made this structure. NEP89 quenched the two films, and PET-MAD relaxed them, and then, with every mass set to 25 u, melted the middle of the stack at 5000 K, held it at 3200 K for 4.5 ps, cooled it to 1400 K in 9 ps and then to 100 K, and relaxed it. r²SCAN in our DFT code at 500 eV (PAW, Γ point, dipole correction) then relaxed it for up to 12 steps, towards 0.12 eV/Å. Atoms tagged 0 stayed where the potentials put them, and those tagged 2 moved as one body. The undoped stacks' and crystalline oxides' values were calculated beforehand in our DFT code, with the same PAW files. A threshold shift is the vacuum step of a blank, which is the same stack with a layer of HfO₂, less this stack's. The learned potential is poor for open 4f shells, so it melted Y in place of Dy, and only the DFT relaxation tells the two apart. There Dy is trivalent, with its 4f electrons held in the core, so their levels are left out of the gap.", "check_against_measurements": "This method missed its check: for six elements, differences between mean shifts were 0.32 V off, where 0.25 was allowed and predicting no change gives 0.44. That supports a large change's direction, and not its size. The other quantities are unchecked. Measured with Al alone, in other stacks: +40 mV for each 10¹⁴/cm² (Suarez-Segovia et al., IEEE Electron Device Letters), and +0.12 V for 0.56 nm of its oxide (Zheng et al., IEEE Transactions on Electron Devices, 2022). Measured with Dy alone, in other stacks: about −0.25 V from a 1 nm cap, of which an unknown share reached the interface (Van Elshocht et al., Journal of Vacuum Science and Technology B 27, 209, 2009).", "limits": "There is no silicon channel, gate metal or fixed charge, and the layer was put at the interface by hand. The potentials have no explicit long-range electrostatics. PET-MAD's energies favour large dipoles more than r²SCAN's do, so it probably exaggerates differences between layers. The slab's free faces can set its gap. The melt's height is fixed by an assumed volume for each oxide, which the added thickness mostly repeats.", "note": "This is one small glass. Its step scatters from glass to glass by 0.6 to 1.2 V, depending on the layer, so only the mean of many is a prediction. A state's shares are as our DFT code divides it among the atoms, and another division would give other shares.", "caution": "Some of these results are doubtful; see the notes after them.", "zero_of_the_shifts": "The blank only adds HfO₂ to HfO₂, which should shift nothing, yet its vacuum step lies 0.26 ± 0.05 V from that of the stack with no layer, for an unknown cause. So the zero of these shifts is unsure by about that much, and those from the blank were mostly more negative than the measured ones. This layer's mean shift is negative from the blank and positive from the stack with no layer, so the calculation doesn't show which way it moves a threshold.", "threshold_shift_of_all_cells_V": {"mean": -0.203, "standard_error": 0.077, "cells": 127, "mean_from_the_stack_with_no_layer": 0.067}, "r2SCAN": {"vacuum_step_hafnia_less_silica_eV": 0.781, "slab_gap_eV": 3.338, "highest_filled_state_shares": {"Si": 0.0, "O": 0.96, "Hf": 0.04, "Al": 0.0, "Dy": 0.0}, "lowest_empty_state_shares": {"Si": 0.21, "O": 0.7, "Hf": 0.02, "Al": 0.03, "Dy": 0.04}, "threshold_shift_V": -2.199, "largest_force_left_eV_per_angstrom": 0.109, "dopants": {"Al": {"effective_coordination_number": 4.29, "oxygen_bond_angstrom": 1.807, "share_of_its_oxygens_on_Si": 0.35, "share_of_its_oxygens_on_Hf": 0.59}, "Dy": {"effective_coordination_number": 5.13, "oxygen_bond_angstrom": 2.256, "share_of_its_oxygens_on_Si": 0.57, "share_of_its_oxygens_on_Hf": 0.48}}, "Si_O_Si_bridges": 41, "oxygens_on_one_Si": 14, "O_O_bonds": 0}, "structure_from_the_learned_potentials": {"cell_angstrom": [10.5, 10.5, 29.0], "elements": "Si O O Si Si Si Si O O Si Si O Si O O O O O O Si O O Si O O O O Si O Si O Si O O O O O O Si O O O Si O Si O Si Si O Si O Si Si O O Si O O O O O O O Si O Si O O O O O O O O O Hf Hf Hf O O O Hf O Hf O Hf O Hf Hf Hf O O O Hf O O Hf Hf O O Hf Hf O O O Hf O O Hf O O Hf O O O O O Hf Hf O O Hf O O Hf O O Hf Hf O O O O O O O O O O O Hf O O O O O Al Dy O O Al Dy O O O O O Dy O Al Dy O Al O", "tags": "00011000001101010111011001100101111101110100111110001101111001001010101012121222221222212211211211212121112211121121212211221222211121121121112211111111111111111111", "positions_angstrom": [[0.76, 0.581, 5.955], [4.452, 4.374, 8.121], [8.65, 3.185, 6.844], [5.957, 6.499, 13.702], [9.764, 4.62, 10.643], [4.683, 7.5, 6.654], [5.706, 1.906, 6.047], [0.191, 9.733, 6.661], [2.17, 0.05, 5.302], [8.631, 1.666, 6.255], [7.552, 6.659, 10.96], [4.788, 7.75, 10.44], [9.533, 9.768, 7.804], [2.923, 7.616, 15.262], [4.379, 6.017, 6.041], [2.257, 8.045, 10.011], [1.183, 1.844, 6.88], [1.336, 1.311, 10.548], [9.889, 3.204, 11.486], [9.676, 10.331, 14.061], [5.341, 3.475, 5.783], [5.566, 10.01, 9.315], [9.894, 2.724, 13.048], [3.704, 10.429, 7.557], [3.813, 7.754, 8.01], [9.627, 0.053, 15.626], [0.394, 5.677, 11.049], [9.352, 4.511, 7.448], [2.787, 3.875, 6.144], [2.972, 6.914, 13.846], [4.206, 8.718, 5.664], [0.404, 5.117, 14.432], [10.452, 9.979, 9.111], [0.608, 3.619, 13.757], [8.236, 9.862, 13.529], [6.291, 9.644, 11.731], [7.197, 1.58, 5.504], [7.167, 6.875, 9.374], [3.283, 4.204, 9.303], [6.449, 6.515, 12.144], [8.646, 0.603, 7.497], [3.17, 3.472, 10.82], [1.56, 3.396, 7.091], [2.054, 3.38, 8.637], [3.562, 7.25, 9.496], [1.872, 5.703, 13.784], [2.4, 8.896, 11.357], [2.857, 1.796, 10.93], [4.304, 6.056, 13.479], [7.62, 7.162, 7.803], [9.89, 1.242, 5.262], [4.726, 0.668, 8.587], [5.148, 9.318, 10.718], [3.139, 1.63, 12.529], [8.622, 8.436, 7.8], [0.144, 0.161, 10.551], [8.342, 5.276, 11.104], [3.903, 1.431, 9.74], [8.513, 3.026, 13.798], [9.582, 4.357, 9.044], [0.354, 4.46, 6.812], [0.928, 9.522, 11.464], [4.675, 0.869, 5.327], [4.265, 4.461, 6.496], [9.142, 0.274, 11.1], [3.661, 10.243, 5.932], [3.203, 5.727, 9.794], [8.454, 5.859, 7.219], [2.467, 7.902, 12.651], [5.608, 1.663, 7.664], [10.322, 1.18, 13.319], [6.298, 7.531, 6.916], [1.741, 3.381, 17.9], [6.544, 1.621, 23.736], [7.766, 8.827, 19.617], [5.106, 1.62, 22.21], [3.344, 6.877, 17.148], [10.362, 5.115, 22.206], [6.218, 10.369, 21.924], [8.989, 5.114, 23.674], [3.693, 6.875, 21.731], [10.356, 1.619, 22.207], [9.587, 7.664, 17.891], [5.104, 8.621, 22.216], [3.691, 10.373, 21.728], [7.692, 10.368, 23.308], [8.951, 3.36, 21.723], [6.17, 8.52, 18.459], [7.694, 6.867, 23.309], [7.695, 3.364, 23.306], [1.606, 6.52, 18.286], [3.923, 1.756, 17.868], [3.733, 8.625, 23.688], [0.31, 4.895, 17.948], [0.755, 8.745, 16.595], [8.944, 6.87, 21.724], [3.819, 10.456, 19.372], [8.834, 10.46, 19.737], [1.292, 8.62, 23.735], [7.691, 1.444, 19.094], [2.442, 6.87, 23.313], [8.574, 3.413, 19.508], [6.227, 3.368, 21.915], [10.104, 1.661, 20.104], [3.103, 8.688, 18.162], [5.884, 2.026, 18.282], [0.978, 3.367, 21.915], [6.55, 5.116, 23.736], [0.694, 1.56, 18.273], [5.286, 7.51, 16.939], [3.403, 2.656, 15.066], [2.443, 3.367, 23.31], [6.147, 1.064, 14.727], [9.77, 2.99, 17.956], [0.971, 6.869, 21.922], [4.976, 8.889, 20.001], [0.969, 10.37, 21.922], [8.739, 6.877, 19.497], [2.439, 10.371, 23.312], [8.985, 8.62, 23.679], [6.506, 5.281, 14.65], [6.005, 9.65, 15.488], [3.734, 1.62, 23.685], [3.7, 3.366, 21.727], [6.723, 3.135, 14.58], [6.219, 6.87, 21.925], [1.298, 5.117, 23.736], [10.356, 8.62, 22.208], [5.111, 5.117, 22.212], [9.981, 10.318, 18.114], [1.824, 0.097, 19.246], [10.27, 8.575, 20.146], [8.941, 10.37, 21.722], [6.42, 3.119, 16.532], [5.072, 1.4, 20.059], [6.545, 8.619, 23.738], [4.145, 5.118, 17.186], [8.679, 5.181, 18.104], [1.292, 1.623, 23.737], [6.616, 3.766, 19.065], [1.052, 8.579, 18.548], [5.203, 2.972, 13.314], [3.738, 5.118, 23.68], [8.985, 1.614, 23.681], [8.507, 7.961, 11.38], [5.961, 7.984, 14.306], [8.001, 9.66, 11.834], [6.363, 5.291, 17.306], [6.79, 6.634, 19.005], [0.55, 5.096, 15.998], [4.406, 1.398, 14.11], [10.434, 7.356, 12.367], [3.687, 9.855, 11.311], [9.757, 6.025, 13.846], [0.276, 9.14, 13.834], [5.554, 10.333, 17.605], [4.011, 10.272, 14.753], [3.206, 3.835, 13.215], [7.594, 9.053, 16.621], [2.849, 2.526, 16.743], [1.871, 9.916, 15.272], [1.646, 1.184, 16.527], [9.407, 9.173, 16.774], [10.042, 5.093, 20.03]]}, "structure_after_r2SCAN": {"cell_angstrom": [10.5, 10.5, 29.0], "elements": "Si O O Si Si Si Si O O Si Si O Si O O O O O O Si O O Si O O O O Si O Si O Si O O O O O O Si O O O Si O Si O Si Si O Si O Si Si O O Si O O O O O O O Si O Si O O O O O O O O O Hf Hf Hf O O O Hf O Hf O Hf O Hf Hf Hf O O O Hf O O Hf Hf O O Hf Hf O O O Hf O O Hf O O Hf O O O O O Hf Hf O O Hf O O Hf O O Hf Hf O O O O O O O O O O O Hf O O O O O Al Dy O O Al Dy O O O O O Dy O Al Dy O Al O", "tags": "00011000001101010111011001100101111101110100111110001101111001001010101012121222221222212211211211212121112211121121212211221222211121121121112211111111111111111111", "positions_angstrom": [[0.76, 0.581, 5.955], [4.452, 4.374, 8.121], [8.65, 3.185, 6.844], [5.982, 6.602, 13.678], [9.807, 4.698, 10.632], [4.683, 7.5, 6.654], [5.706, 1.906, 6.047], [0.191, 9.733, 6.661], [2.17, 0.05, 5.302], [8.631, 1.666, 6.255], [7.569, 6.725, 10.954], [4.77, 7.773, 10.448], [9.533, 9.768, 7.804], [2.885, 7.842, 15.222], [4.379, 6.017, 6.041], [2.25, 8.115, 9.981], [1.183, 1.844, 6.88], [1.355, 1.377, 10.513], [9.954, 3.315, 11.507], [9.704, 10.449, 14.002], [5.341, 3.475, 5.783], [5.562, 10.004, 9.299], [9.946, 2.829, 13.068], [3.704, 10.429, 7.557], [3.813, 7.754, 8.01], [9.758, 0.279, 15.546], [0.435, 5.778, 10.974], [9.352, 4.511, 7.448], [2.787, 3.875, 6.144], [2.97, 7.042, 13.868], [4.206, 8.718, 5.664], [0.421, 5.229, 14.453], [10.458, 10.015, 9.096], [0.645, 3.715, 13.812], [8.248, 10.039, 13.482], [6.302, 9.694, 11.702], [7.197, 1.58, 5.504], [7.167, 6.898, 9.364], [3.274, 4.231, 9.296], [6.447, 6.558, 12.105], [8.646, 0.603, 7.497], [3.209, 3.516, 10.797], [1.56, 3.396, 7.091], [2.054, 3.38, 8.637], [3.541, 7.285, 9.502], [1.906, 5.798, 13.843], [2.393, 8.953, 11.339], [2.876, 1.847, 10.934], [4.319, 6.204, 13.501], [7.62, 7.162, 7.803], [9.89, 1.242, 5.262], [4.726, 0.668, 8.587], [5.144, 9.339, 10.721], [3.145, 1.727, 12.529], [8.622, 8.436, 7.8], [0.156, 0.235, 10.528], [8.393, 5.366, 11.096], [3.917, 1.45, 9.736], [8.555, 3.099, 13.807], [9.582, 4.357, 9.044], [0.354, 4.46, 6.812], [0.934, 9.6, 11.438], [4.675, 0.869, 5.327], [4.265, 4.461, 6.496], [9.144, 0.362, 11.043], [3.661, 10.243, 5.932], [3.168, 5.76, 9.753], [8.454, 5.859, 7.219], [2.433, 7.934, 12.605], [5.608, 1.663, 7.664], [10.397, 1.274, 13.239], [6.298, 7.531, 6.916], [1.819, 3.697, 17.853], [6.566, 2.05, 23.803], [7.796, 9.225, 19.626], [5.127, 2.049, 22.277], [3.388, 7.369, 17.178], [10.383, 5.544, 22.273], [6.24, 10.798, 21.99], [9.01, 5.543, 23.741], [3.714, 7.304, 21.798], [10.378, 2.048, 22.274], [9.674, 8.068, 17.947], [5.125, 9.05, 22.283], [3.712, 10.802, 21.795], [7.713, 10.797, 23.375], [8.972, 3.789, 21.79], [6.144, 8.948, 18.555], [7.716, 7.297, 23.375], [7.716, 3.794, 23.373], [1.662, 6.876, 18.245], [3.955, 2.007, 17.896], [3.754, 9.054, 23.755], [0.388, 5.242, 17.99], [0.904, 9.122, 16.677], [8.966, 7.299, 21.79], [3.817, 10.87, 19.561], [8.884, 10.843, 19.804], [1.314, 9.049, 23.802], [7.733, 1.857, 19.279], [2.463, 7.299, 23.38], [8.638, 3.791, 19.6], [6.249, 3.797, 21.982], [10.167, 2.049, 20.153], [3.177, 9.031, 18.391], [5.933, 2.329, 18.358], [0.999, 3.796, 21.982], [6.571, 5.545, 23.803], [0.716, 1.91, 18.307], [5.19, 8.364, 16.786], [3.439, 2.835, 15.072], [2.465, 3.797, 23.376], [6.169, 1.256, 14.761], [9.824, 3.365, 18.035], [0.992, 7.299, 21.989], [5.026, 9.308, 20.12], [0.99, 10.8, 21.989], [8.768, 7.282, 19.514], [2.461, 10.8, 23.379], [9.006, 9.049, 23.745], [6.559, 5.422, 14.636], [6.058, 9.71, 15.485], [3.756, 2.049, 23.751], [3.721, 3.795, 21.794], [6.758, 3.246, 14.606], [6.241, 7.3, 21.991], [1.319, 5.546, 23.802], [10.377, 9.05, 22.275], [5.132, 5.546, 22.278], [9.971, 10.726, 18.106], [1.831, 0.473, 19.303], [10.297, 9.005, 20.197], [8.962, 10.8, 21.788], [6.473, 3.363, 16.555], [5.054, 1.858, 20.14], [6.566, 9.048, 23.805], [4.4, 5.767, 17.282], [8.777, 5.58, 18.117], [1.313, 2.052, 23.804], [6.721, 4.154, 19.052], [1.112, 8.962, 18.635], [5.225, 3.136, 13.322], [3.759, 5.548, 23.747], [9.006, 2.044, 23.748], [8.505, 8.044, 11.356], [6.067, 8.099, 14.226], [8.009, 9.754, 11.805], [6.589, 5.528, 17.297], [6.841, 7.058, 18.867], [0.481, 5.326, 16.015], [4.468, 1.557, 14.154], [10.437, 7.434, 12.34], [3.692, 9.897, 11.308], [9.776, 6.076, 13.772], [0.256, 9.214, 13.804], [5.858, 10.81, 17.799], [4.011, 10.454, 14.751], [3.236, 3.951, 13.205], [7.712, 9.325, 16.518], [2.87, 2.707, 16.744], [1.842, 10.235, 15.199], [1.634, 1.443, 16.542], [9.488, 9.512, 16.798], [10.078, 5.508, 20.074]]}, "notes_on_the_results": {"known_limit": "Where our DFT code holds a lanthanide's 4f shell in the core, it uses pslibrary's PAW files with an added f projector. That projector was set by agreement with VASP, so a repeat in VASP isn't wholly independent. "}, "run_times": ["melt and quench of 2 cells with the learned potential PET-MAD, 64 runs (164 atoms): 2,225 to 6,183 s each on 4 vCPUs (AMD EPYC, Intel Xeon).", "r²SCAN relaxation in our DFT code, 128 runs (164 atoms): 113 to 864 s each on 16 vCPUs (AMD EPYC, Intel Xeon).", "HSE06 single point in our DFT code, 4 runs (164 atoms): 510 to 821 s each on 16 vCPUs (AMD EPYC, Intel Xeon)."]}